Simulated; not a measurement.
{"formula": "MoCoP2", "space_group": "P6_3/mmc", "property": "phonon-limited electrical resistivity", "method": {"name": "Harmonic phonons and their coupling to the electrons by linear response in r²SCAN, without spin–orbit coupling, and then the Boltzmann equation, whose result our own script scales to the converged plasma energy", "program": "dft", "known_error": "In our tests it gave 0.35 to 1.6 times the measured resistivities of 37 compounds, and typically 0.85 times."}, "notes": ["The mesh of phonons stands for a supercell 11 Å wide. The electrons' smearing of 0.4 eV, with which the phonons were calculated, can hide a weak charge-density wave. For the sums over the Fermi surface, the phonons and their coupling were interpolated onto a much denser mesh.", "The resistivity that is given without an axis is the inverse of the conductivity's mean over directions, the mean free path is a mean too, and the plasma energy a root mean square.", "In our tests on 20 superconductors, λ in r²SCAN was typically 1.5 times the value inferred from experiment."], "caution": "Some of these results are doubtful; see the notes after them.", "structure": {"cell": {"a": 3.293, "c": 11.116}, "sites": [["Mo", "2b", 0, 0, 0.25], ["Co", "2a", 0, 0, 0], ["P", "4f", "1/3", "2/3", 0.1085]], "relaxed_in": "r²SCAN", "starting_structure": "a calculated one from the Materials Project"}, "values": {"resistivity_300K_microohm_cm": 27, "resistivity_by_axis_300K_microohm_cm": {"a": 30, "c": 22}, "resistivity_rise_300K_percent_per_K": 0.39, "resistivity_77K_microohm_cm": 3.4, "resistivity_of_8nm_wire_along_best_of_three_axes_300K_microohm_cm": 31, "current_weighted_mean_free_path_300K_nm": 5.0, "drude_lifetime_300K_fs": 9.1, "electronic_thermal_conductivity_by_wiedemann_franz_300K_W_per_m_K": 27, "plasma_energy_eV": 4.4, "plasma_energy_by_axis_eV": {"a": 4.2, "c": 4.8}, "root_mean_square_fermi_speed_1e6_m_per_s": 0.47, "states_of_both_spins_at_fermi_level_per_eV_per_atom": 0.45, "electron_phonon_coupling_lambda": 0.48, "transport_electron_phonon_coupling": 0.52, "phonon_energy_below_which_half_of_the_transport_coupling_lies_meV": 18, "phonon_energy_below_which_half_of_the_resistivity_at_77K_lies_meV": 15}, "ground_state": {"method": "r²SCAN", "program": "dft", "energy_above_hull_meV_per_atom": 0, "magnetic_order": "none"}, "notes_on_the_results": {"notes": ["In μΩ cm, the resistivity is 1207 times the transport coupling, λ_tr, over the square of the plasma energy in eV, times 0.92 for how fully 300 K excites the phonons, and times 0.93 for the rest: the current favours the states that scatter least, and the bands change within kT of the Fermi level. The rise with temperature and the value at 77 K are by Ziman's formula, which at 77 K lay 10 to 80% above the full Boltzmann equation in our tests.", "The wire is a square one along c, the best of three directions at right angles, whose walls scatter every electron diffusely. Wires in other directions may differ: in our two tests on cubic metals, they gave up to 7% more in NiAl, and about twice as much in ReO₃.", "The mean free path isn't scaled to the converged plasma energy, and its convergence with the mesh for the Fermi surface wasn't checked. With an eighth of the points on the mesh for the Fermi surface, the resistivity comes out within 1%, and the wire's differs by 1%. The full mesh's density of states is within 3% of the converged one. The phonons' own mesh wasn't refined. At q = (0, 0, 0.5) and q = (0.5, 0, 0.5) in the reciprocal axes of the cell that is given, where a distortion would double the primitive cell, the phonons are merely interpolated, so an instability there could be missed.", "The remaining notes are on the crystal's structure and ground state.", "Learned potentials relaxed some other structures of this formula and put them higher, and DFT didn't calculate them, so one may still be lower."]}, "run_times": {"this_property": ["r²SCAN single point, 2 runs (8 atoms): 4 s (98 k-points) and 10 s (1,125 k-points) on 4 vCPUs (AMD EPYC).", "r²SCAN relaxation (8 atoms, 484 k-points, 4 steps): 8 s on 4 vCPUs (AMD EPYC).", "r²SCAN DFPT electron–phonon coupling with its ground state, Boltzmann resistivity and Eliashberg equations (8 atoms, 432 k-points, 16-point q-mesh, 8,192-point fine k- and q-mesh): 8.3 min on 60 vCPUs (Intel Xeon).", "Together these used 8.3 vCPU-hours."]}}